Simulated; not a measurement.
{"formula": "InCrF4", "space_group": "C2/m", "property": "a calculation that gave no result", "of": {"calculation": "the peeling of one layer"}, "method": {"name": "the peeling of one layer, for the crystal as relaxed in r²SCAN+U+rVV10 (U = 1 eV on Cr)", "program": "The DFT code for the ground state"}, "notes": ["The remaining notes are on the crystal's structure and ground state.", "In our tests on five chlorides and bromides, the gap in r²SCAN with a U was up to 1.5 eV too narrow. We have tested no fluoride, whose gap may be several eV too narrow.", "r²SCAN+U+rVV10 can choose the wrong magnetic order, or give one to a crystal that really has none."], "caution": "Some of these results are doubtful; see the notes after them.", "structure": {"cell": {"a": 12.94, "b": 5.898, "c": 5.102, "beta": 99.91}, "sites": [["In", "4i", 0.2332, 0, 0.7016], ["Cr", "4g", 0, 0.2503, 0], ["F", "4i", 0.021, 0, 0.2473], ["F", "4i", 0.4753, 0, 0.7527], ["F", "8j", 0.1446, 0.2507, 0.9801]], "relaxed_in": "r²SCAN+U+rVV10 (U = 1 eV on Cr)", "starting_structure": "a calculated one from the Alexandria database"}, "ground_state": {"method": "r²SCAN+U+rVV10", "program": "dft", "energy_above_hull_meV_per_atom": 49, "magnetic_order": "ferromagnetic", "kind_of_order_is_decided_in_this_method": false}, "notes_on_the_results": {"notes": ["Those differ slightly, which adds to the error of any difference between the runs, and can by itself fail a check.", "One of the crystal's layers was to be taken out into vacuum, but the free layer's band gap or moments differ so much from the crystal's that its magnetic electrons may have settled in another state, so the two energies aren't compared.", "The remaining notes are on the crystal's structure and ground state.", "The crystal's relaxation moved far from the starting structure.", "The crystal's relaxation began in space group P-1 with 12 atoms in the primitive cell, and ended within 0.03 Å of the higher symmetry of space group C2/m.", "Another structure of this formula, one from Alexandria in space group C2/c, lies 47 meV per atom below the crystal.", "The magnetic order is undecided, since the lowest states are too close to rank with confidence.", "The gap depends on the order: in r²SCAN+U+rVV10 and on the same k-points, another state, with opposed spins and no net moment, has a gap that is 0.18 eV wider."]}, "run_times": {"this_calculation": ["r²SCAN+U+rVV10 single point, 2 runs (12 atoms, spin-polarised): 9 s (96 k-points) and 12 s (16 k-points, cell with vacuum) on 16 vCPUs (AMD EPYC).", "r²SCAN+U+rVV10 single point (12 atoms, 16 k-points, spin-polarised, cell with vacuum): 74 s on 16 vCPUs (AMD EPYC).", "Together these used 25 vCPU-minutes."]}}